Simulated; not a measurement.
{"formula": "Cs2KZrCl6", "space_group": "Fm-3m", "property": "relaxed structure and formation energy", "method": {"name": "r²SCAN+rVV10", "program": "dft"}, "notes": ["A learned potential took the relaxation's first steps, and DFT finished it. No distortion of lower symmetry was looked for, except any that an order of spins or orbitals brings, so the crystal may be unstable against one.", "The hull is built from a list of measured and predicted phases of these elements, in the same method. Most of those were relaxed by a learned potential and then loosely by DFT, which in a few left the potential's cell as it was.", "In our tests the cohesive energies of 22 transition metals missed by 0.4 eV per atom on average, and a compound carries its elements' errors in proportion.", "Our list of phases has no other structure of this formula, so none was compared.", "Without a U, the gap in r²SCAN+rVV10 of a compound with moments on an open d shell can be several times too narrow.", "r²SCAN+rVV10 can choose the wrong magnetic order, or give one to a crystal that really has none."], "caution": "Some of these results are doubtful; see the notes after them.", "structure": {"cell": {"a": 10.911}, "sites": [["Cs", "8c", 0.25, 0.25, 0.25], ["K", "4a", 0, 0, 0], ["Zr", "4b", 0.5, 0.5, 0.5], ["Cl", "24e", 0.2675, 0, 0]], "relaxed_in": "r²SCAN+rVV10", "before_relaxation": {"source": "a calculated one from the Alexandria database", "space_group": "Fm-3m", "cell": {"a": 11.166}, "sites": [["Cs", "8c", 0.25, 0.25, 0.25], ["K", "4a", 0, 0, 0], ["Zr", "4b", 0.5, 0.5, 0.5], ["Cl", "24e", 0.2706, 0, 0]]}}, "values": {"formation_energy_eV_per_atom": -2.275, "energy_above_hull_meV_per_atom": 42, "cohesive_energy_eV_per_atom": 3.91, "band_gap_eV": 0.45, "gap_is_direct": false, "least_direct_gap_eV": 0.62, "density_g_per_cm3": 3.11, "volume_Å3_per_atom": 32.47, "magnetic_order": "ferromagnetic", "kind_of_order_is_decided_in_this_method": false, "net_moment_μB_per_formula_unit": 1.0, "dimensions_of_bonding": 3, "is_polar": false, "nearest_neighbours_Å": {"Zr–Cl": 2.54, "K–Cl": 2.92, "Cs–Cl": 3.86}, "neighbours": {"Cs": "12 Cl at 3.86 Å [CsCl₁₂ cuboctahedron]", "K": "6 Cl at 2.92 Å [KCl₆ octahedron]", "Zr": "6 Cl at 2.54 Å [ZrCl₆ octahedron]", "Cl": "1 Zr at 2.54 Å, 1 K at 2.92 Å and 4 Cs at 3.86 Å"}, "lowest_mixture_of_other_formulas": [{"formula": "Cs2ZrCl6", "space_group": "Fm-3m", "share_of_atoms": 0.6, "formation_energy_eV_per_atom": -2.402, "structure_is_from": "the Materials Project"}, {"formula": "KCl", "space_group": "Fm-3m", "share_of_atoms": 0.2, "formation_energy_eV_per_atom": -2.288, "structure_is_from": "the Materials Project"}, {"formula": "CsCl", "space_group": "Pm-3m", "share_of_atoms": 0.133, "formation_energy_eV_per_atom": -2.341, "structure_is_from": "the Materials Project"}, {"formula": "ZrCl", "space_group": "R-3m", "share_of_atoms": 0.067, "formation_energy_eV_per_atom": -1.587, "structure_is_from": "the Materials Project"}], "energy_above_that_mixture_meV_per_atom": 42}, "notes_on_the_results": {"notes": ["The formation energy is relative to bcc Cs, bcc K, ω-Zr (lower in r²SCAN+rVV10 than its usual form) and Cl₂ molecules.", "The magnetic order is undecided, since the lowest states are too close to rank with confidence. The spins lie 7.6 Å or more apart and hardly couple, so they would be paramagnetic at all but the lowest temperatures.", "A distortion to a lower symmetry strains the crystal by up to 2.4% and shifts atoms by up to 0.06 Å, which is averaged out in the structure that is given.", "The band gap is indirect, from a point near k = (0.9, 0.52, 0.05) to Γ. Both edges of the gap belong to the majority spin. The least direct gap within one spin lies at a point near k = (0.61, 0.22, 0.22). Here k is in the reciprocal axes of the conventional cell."], "on_the_method": {"known_error": "On compounds with a large volume per atom in our tests, it missed measured formation enthalpies by 0.06 eV per atom and volumes by 1.7% on average. Its competing phases and elements may have used any of our builds. Put on one zero, their energies agreed within 0.13 meV per atom in nine of ten, but about one magnetic run in fifty ended in another state."}}, "run_times": {"relaxation_and_ground_state": ["The learned potential PET-MAD, first guess at the structure, which DFT may not use (10 atoms): 9 s on 4 vCPUs (AMD EPYC).", "r²SCAN+rVV10 single point, 4 runs (10 atoms, spin-polarised): from 20 s to 50 s (both of those: 4×4×4 k-mesh, light settings) on 4 vCPUs (Intel Xeon), summing to 2.4 min.", "r²SCAN+rVV10 single point, 2 runs (spin-polarised): 15 s (20 atoms, 32 k-points, light settings) and 18 s (10 atoms, 7×7×7 k-mesh) on 16 vCPUs (Intel Xeon).", "r²SCAN+rVV10 relaxation (10 atoms, 5×5×5 k-mesh, spin-polarised, 5 steps): 76 s on 16 vCPUs (Intel Xeon).", "r²SCAN+rVV10 single point, 6 runs (10 atoms): from 13 s (50 k-points, spin-polarised, light settings) to 26 s (5×5×5 k-mesh, spin-polarised) on 4 vCPUs (Intel Xeon), summing to 1.7 min.", "r²SCAN+rVV10 single point, 5 runs (20 atoms, spin-polarised): from 6 s (32 k-points, light settings) to 54 s (64 k-points) on 16 vCPUs, summing to 1.7 min.", "r²SCAN+rVV10 relaxation, 2 runs (spin-polarised): 8 s (20 atoms, 36 k-points, 4 steps) and 17 s (10 atoms, 4×4×4 k-mesh, 7 steps) on 16 vCPUs.", "r²SCAN+rVV10 single point with band energies, 3 runs (10 atoms, 5×5×5 k-mesh, spin-polarised): from 13 s (bands at 11 k-points) to 24 s (bands at 61 k-points) on 16 vCPUs (Intel Xeon), summing to 53 s.", "Together these used 94 vCPU-minutes."]}}